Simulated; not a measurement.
{"material": "HfN on CdS(0001)", "family": "semiconductors under one contact", "design": {"semiconductor": "CdS", "face": "(0001)", "contact": "HfN"}, "name": "HfN on CdS(0001)", "semiconductor": "CdS", "semiconductor_face": "(0001)", "contact": "HfN", "contact_structure": "rock salt", "contact_space_group": "Fm-3m", "spin": "none, so any magnetic order is left out", "terminating_element": null, "segregated_element": null, "method": "Periodic cells of alternating semiconductor and contact, each with two interfaces and its own orientation of the contact, which takes the strain. The learned potential PET-MAD chose each cell's endings and arrangement. Our DFT code then relaxed all but the semiconductor's middle in r²SCAN (PAW, 480 eV). A barrier joins r²SCAN's Fermi level to the bulk's HSE06 band edges through the electrostatic potential in that middle, with spin–orbit coupling in the valence edge. It is the named face's, and the interface energy is the mean of that face's and the opposite one's. The interface energy is against the bulk semiconductor and the strained contact, whose strain energy is the learned potential's, at the chemical potentials given, and against the pure element for any added atoms. A relaxation has settled once its forces are under 0.12 eV/Å and the next step promises under 0.03 eV, or once they are under 0.35 eV/Å and two steps have gained under 0.03 eV.", "check_against_measurements": {"summary": "The calculated electron barriers were compared with 84 published values, for cleanly laid metals and a few silicides on 16 semiconductors, and their difference between two semiconductors under one contact was 0.42 eV off (root mean square), or 0.38 eV without two partly finished cases. Diamond, SiC, GaN and ZnO were then set aside, as their barriers had been 0.6 to 1.2 eV off in separate checks of changing the contact, and on the other eleven it was 0.30 eV off, against 0.58 eV for predicting none, with barriers that were 0.16 eV too low on average, and nearly 0.4 eV on ZnS, ZnTe and CdTe. The difference between two contacts on one III–V crystal was worse than predicting none, and so was that between two nitrides or other such compounds on Si or Ge. On Ge, counting a later comparison, six of the seven contacts that were calculated under 0.35 eV measure 0.49 to 0.60. The ordered alloys, InAs, GaSb, AlSb, AlP, BP, BAs, BeTe, CdSe, the polar faces of CdS, compound contacts on any of these but Si and Ge, hole barriers, interface energies and the effect of changing the face are unchecked.", "properties": {"electron barrier": {"bar": "missed, with an error in a change of 0.42 eV, against a bar of 0.40 and 1.50 for predicting no change, once two partly finished cases are counted", "least_change_taken_as_resolved": "0.45 eV"}}, "failed": {"a barrier's change between two contacts on one III–V crystal": "an error in a change of 0.22 eV, against a bar of 0.40 and 0.17 for predicting no change", "a barrier's change between two nitrides or other such compounds on Si or Ge": "an error in a change of 0.36 eV, against a bar of 0.40 and 0.26 for predicting no change"}}, "notes": ["on this polar face the barrier is rough, as the potential's slope in the semiconductor's middle is followed in a straight line to the face", "every interface is clean and at 0 K; the search lets the outer 3 to 4 Å of each crystal mix, which for a reactive metal can take up most or all of the contact, as that may be only 11 Å thick", "the search is short and can miss the lowest arrangement, and the barriers have no image lowering or band bending", "the k-mesh is shifted to leave out the zone's centre, so states at a band's very edge aren't sampled; a negative barrier means that the Fermi level lies in the band, and its size is rough", "VASP supplied the band edges' small steps from the k-mesh to the true extrema, and the spin–orbit shift", "the search could add or remove outer atoms, so the element that meets the contact needn't be the one that usually ends this face"], "caution": "Some of these results are doubtful; see the notes after them.", "electron_barrier_eV": 0.11, "hole_barrier_eV": 2.05, "hse06_band_gap_eV": 2.16, "interface_energy_J_per_m2": 0.28, "values_are": "means over the cells", "cells_without_a_result": 0, "barrier_standard_error_eV": 0.1, "barrier_standard_error_is": "from the 0.14 eV by which such a contact's cells usually scatter", "chemical_potentials_against_the_elements_eV": {"Cd": -0.81, "S": -0.81, "Hf": -1.88, "N": -1.88}, "cells": [{"contact_face": "(111)", "contact_strains_percent": [-0.5, -0.5], "area_angstrom2": 105.4, "formula": "Cd49Hf61N60S58", "electron_barrier_eV": 0.16, "hole_barrier_eV": 2.0, "interface_energy_J_per_m2": 0.3, "rough_electron_barrier_at_the_opposite_face_eV": -0.18, "k_mesh": [4, 4, 1], "largest_force_eV_per_angstrom": 0.108, "relaxation_settled": true, "thickest_mixed_layer_angstrom": 0.0, "contact_atoms": 121, "contact_atoms_over_3.6_angstrom_from_the_semiconductors": 83, "structure_from_the_learned_potential": {"lattice_angstrom": [[-2.085, 10.835, 0.0], [-8.341, -7.223, 0.0], [-2.975, -8.408, 40.093]], "species": ["Hf", "Hf", "Hf", "Hf", "Hf", "Hf", "Hf", "Hf", "Hf", "Hf", "Hf", "Hf", "N", "N", "N", "N", "N", "N", "N", "N", "N", "N", "N", "N", "Hf", "Hf", "Hf", "Hf", "Hf", "Hf", "Cd", "S", "S", "S", "S", "S", "S", "S", "S", "Cd", "Cd", "Cd", "Cd", "Cd", "Cd", "S", "S", "S", "S", "S", "S", "S", "Cd", "Cd", "Cd", "Cd", "Cd", "Cd", "Cd", "S", "S", "S", "S", "S", "S", "S", "Cd", "Cd", "Cd", "Cd", "Cd", "Cd", "Cd", "S", "S", "S", "S", "S", "S", "S", "Cd", "Cd", "Cd", "Cd", "Cd", "Cd", "Cd", "S", "S", "S", "S", "S", "S", "S", "Cd", "Cd", "Cd", "Cd", "Cd", "Cd", "Cd", "S", "S", "S", "S", "S", "S", "S", "Cd", "Cd", "Cd", "Cd", "Cd", "Cd", "Cd", "S", "S", "S", "S", "S", "S", "S", "Cd", "Cd", "Cd", "Cd", "Cd", "Cd", "Cd", "S", "S", "S", "S", "S", "S", "S", "S", "Hf", "Hf", "Hf", "Hf", "Hf", "Hf", "Hf", "N", "N", "N", "N", "N", "N", "N", "N", "N", "N", "N", "N", "Hf", "Hf", "Hf", "Hf", "Hf", "Hf", "Hf", "Hf", "Hf", "Hf", "Hf", "Hf", "N", "N", "N", "N", "N", "N", "N", "N", "N", "N", "N", "N", "Hf", "Hf", "Hf", "Hf", "Hf", "Hf", "Hf", "Hf", "Hf", "Hf", "Hf", "Hf", "N", "N", "N", "N", "N", "N", "N", "N", "N", "N", "N", "N", "Hf", "Hf", "Hf", "Hf", "Hf", "Hf", "Hf", "Hf", "Hf", "Hf", "Hf", "Hf", "N", "N", "N", "N", "N", "N", "N", "N", "N", "N", "N", "N"], "cartesian_positions_angstrom": [[-3.212, 0.153, -16.853], [-9.41, -1.084, -16.865], [-2.194, 3.18, -16.784], [-7.392, 4.855, -16.747], [-3.219, 8.623, -16.74], [-6.325, -0.577, -16.736], [-4.165, 5.572, -16.725], [-4.2, -2.85, -16.701], [-7.255, -3.586, -16.71], [-8.403, -6.526, -16.69], [-5.249, 2.599, -16.655], [-8.382, 1.85, -16.58], [-8.757, 3.673, -15.688], [-6.569, 1.252, -15.643], [-7.734, -1.791, -15.658], [-9.833, 0.648, -15.623], [-5.494, -4.18, -15.607], [-5.65, 4.456, -15.58], [-8.784, -4.65, -15.544], [-1.527, -0.409, -15.456], [-4.549, -1.026, -15.456], [-2.35, 5.008, -15.446], [-3.586, 1.906, -15.403], [-4.567, 7.344, -15.367], [-1.837, 1.38, -14.327], [-8.956, -2.774, -14.328], [-6.055, 6.017, -14.262], [-5.116, 0.636, -14.225], [-2.694, 6.893, -14.231], [-2.808, -1.616, -14.107], [-8.892, 3.017, -13.502], [-2.687, 9.012, -12.789], [-6.158, -1.524, -12.676], [-7.771, 5.2, -12.587], [-6.716, 1.894, -12.582], [-4.241, 5.035, -12.548], [-3.249, 0.453, -12.533], [-9.442, -1.129, -12.484], [-0.702, 2.683, -12.437], [-4.692, 7.398, -11.531], [-6.733, -3.707, -11.445], [-7.582, 0.037, -11.17], [-6.144, 3.878, -11.16], [-2.296, 4.189, -11.129], [-4.25, -1.378, -10.964], [-0.007, 0.009, -9.124], [-4.145, 7.223, -9.015], [-6.31, -3.614, -8.979], [-8.311, 0.053, -8.827], [-4.188, -0.117, -8.817], [-2.111, 3.628, -8.769], [-6.238, 3.651, -8.743], [-1.931, -1.176, -8.052], [-8.336, -4.979, -8.043], [-8.487, 2.53, -8.038], [-6.222, 6.125, -8.031], [-4.187, 2.322, -8.031], [-2.107, 6.079, -8.018], [-6.304, -1.253, -7.974], [-8.341, -4.816, -5.5], [-2.085, 6.019, -5.5], [-6.256, -1.204, -5.5], [-8.341, 2.408, -5.5], [-2.085, -1.204, -5.5], [-4.17, 2.408, -5.5], [-6.256, 6.019, -5.5], [-6.256, -3.612, -4.666], [-8.341, 0.0, -4.666], [-4.17, 0.0, -4.666], [-6.256, 3.612, -4.666], [0.0, 0.0, -4.666], [-2.085, 3.612, -4.666], [-4.17, 7.223, -4.666], [-6.256, -3.612, -2.112], [-8.341, 0.0, -2.112], [-4.17, 0.0, -2.112], [-6.256, 3.612, -2.112], [0.0, 0.0, -2.112], [-2.085, 3.612, -2.112], [-4.17, 7.223, -2.112], [-8.341, -4.816, -1.277], [-2.085, 6.019, -1.277], [-6.256, -1.204, -1.277], [-8.341, 2.408, -1.277], [-2.085, -1.204, -1.277], [-4.17, 2.408, -1.277], [-6.256, 6.019, -1.277], [-8.341, -4.816, 1.277], [-2.085, 6.019, 1.277], [-6.256, -1.204, 1.277], [-8.341, 2.408, 1.277], [-2.085, -1.204, 1.277], [-4.17, 2.408, 1.277], [-6.256, 6.019, 1.277], [-6.256, -3.612, 2.112], [-8.341, 0.0, 2.112], [-4.17, 0.0, 2.112], [-6.256, 3.612, 2.112], [0.0, 0.0, 2.112], [-2.085, 3.612, 2.112], [-4.17, 7.223, 2.112], [-6.256, -3.612, 4.666], [-8.341, 0.0, 4.666], [-4.17, 0.0, 4.666], [-6.256, 3.612, 4.666], [0.0, 0.0, 4.666], [-2.085, 3.612, 4.666], [-4.17, 7.223, 4.666], [-8.341, -4.816, 5.5], [-2.085, 6.019, 5.5], [-6.256, -1.204, 5.5], [-8.341, 2.408, 5.5], [-2.085, -1.204, 5.5], [-4.17, 2.408, 5.5], [-6.256, 6.019, 5.5], [-6.255, -1.104, 8.046], [-4.215, 2.441, 8.038], [-2.082, 6.035, 8.036], [-2.099, -1.273, 8.058], [-8.29, 2.431, 8.098], [-6.321, 5.963, 8.118], [-8.33, -4.875, 8.081], [-2.08, 3.592, 8.695], [-6.288, -3.551, 8.795], [-4.134, 0.047, 8.803], [-10.428, 3.54, 8.856], [-4.204, 7.141, 8.811], [-8.368, 0.026, 8.881], [-6.253, 3.593, 9.116], [-6.828, -2.498, 11.134], [-2.325, 3.856, 11.21], [-3.657, 0.097, 11.367], [-10.552, 3.22, 11.392], [-9.085, 0.274, 11.423], [-4.454, 6.978, 11.446], [-7.826, 5.064, 11.525], [-5.849, 2.589, 11.548], [-2.11, -1.477, 12.277], [-8.393, 2.631, 12.697], [-5.729, 4.789, 12.887], [-3.46, 2.282, 12.814], [-2.391, 5.811, 12.811], [-5.676, -3.664, 12.958], [-7.548, -0.982, 12.958], [-8.989, -2.097, 14.033], [-3.776, 4.332, 13.965], [-5.86, -1.721, 14.146], [-1.784, 1.94, 14.164], [-5.986, 6.646, 14.138], [-7.818, 0.822, 14.19], [-6.902, 3.717, 14.262], [-2.602, -1.142, 14.22], [-9.798, 3.082, 14.27], [-2.698, 7.321, 14.243], [-6.858, -4.6, 14.312], [-4.662, 1.382, 14.321], [-8.295, -5.88, 15.111], [-1.997, 3.806, 15.314], [-2.935, 9.12, 15.326], [-4.097, -2.32, 15.322], [-6.073, 0.165, 15.355], [-4.156, 6.152, 15.39], [-7.308, -2.822, 15.472], [-2.989, 0.662, 15.396], [-5.094, 3.141, 15.462], [-9.281, -0.408, 15.478], [-7.259, 5.516, 15.546], [-8.165, 2.524, 15.587], [-5.465, 4.945, 16.771], [-4.396, -0.514, 16.709], [-5.49, -3.443, 16.738], [-8.663, 4.364, 16.765], [-9.641, 1.351, 16.788], [-6.419, 1.907, 16.784], [-7.517, -1.017, 16.757], [-8.633, -4.13, 16.672], [-1.229, 0.133, 16.674], [-4.422, 7.958, 16.691], [-2.366, 5.56, 16.707], [-3.331, 2.539, 16.724], [-6.883, -4.663, 18.062], [-7.879, 0.73, 18.099], [-8.961, -2.264, 18.043], [-1.63, 1.947, 18.036], [-2.67, -1.092, 18.047], [-9.983, 3.154, 18.077], [-2.693, 7.342, 18.059], [-3.717, 4.355, 18.054], [-4.725, 1.324, 18.077], [-5.813, -1.668, 18.065], [-5.818, 6.754, 18.064], [-6.834, 3.751, 18.108], [-7.221, 5.57, 19.374], [-6.127, 0.154, 19.386], [-7.217, -2.85, 19.375], [-8.249, -5.876, 19.376], [-3.027, 9.147, 19.372], [-8.246, 2.558, 19.392], [-9.292, -0.469, 19.378], [-1.982, 3.728, 19.362], [-2.995, 0.716, 19.374], [-4.061, -2.271, 19.358], [-4.074, 6.14, 19.375], [-5.091, 3.122, 19.376], [-8.576, -4.068, 20.677], [-9.628, 1.34, 20.692], [-2.32, 5.537, 20.67], [-3.375, 2.519, 20.684], [-4.41, -0.472, 20.681], [-1.275, 0.123, 20.686], [-4.419, 7.936, 20.668], [-5.478, 4.942, 20.672], [-6.519, 1.958, 20.699], [-7.54, -1.045, 20.682], [-5.469, -3.467, 20.678], [-8.596, 4.371, 20.695], [-6.888, -4.641, 22.013], [-7.903, 0.741, 21.994], [-8.917, -2.26, 22.003], [-1.63, 1.903, 22.026], [-2.644, -1.055, 22.006], [-10.011, 3.172, 22.009], [-2.665, 7.309, 22.011], [-3.734, 4.311, 22.0], [-4.745, 1.328, 22.027], [-5.819, -1.628, 21.99], [-5.787, 6.714, 21.988], [-6.836, 3.783, 22.007]]}, "structure_relaxed_in_r2scan": {"lattice_angstrom": [[-2.085, 10.835, 0.0], [-8.341, -7.223, 0.0], [-2.976, -8.422, 40.128]], "species": ["Hf", "Hf", "Hf", "Hf", "Hf", "Hf", "Hf", "Hf", "Hf", "Hf", "Hf", "Hf", "N", "N", "N", "N", "N", "N", "N", "N", "N", "N", "N", "N", "Hf", "Hf", "Hf", "Hf", "Hf", "Hf", "Cd", "S", "S", "S", "S", "S", "S", "S", "S", "Cd", "Cd", "Cd", "Cd", "Cd", "Cd", "S", "S", "S", "S", "S", "S", "S", "Cd", "Cd", "Cd", "Cd", "Cd", "Cd", "Cd", "S", "S", "S", "S", "S", "S", "S", "Cd", "Cd", "Cd", "Cd", "Cd", "Cd", "Cd", "S", "S", "S", "S", "S", "S", "S", "Cd", "Cd", "Cd", "Cd", "Cd", "Cd", "Cd", "S", "S", "S", "S", "S", "S", "S", "Cd", "Cd", "Cd", "Cd", "Cd", "Cd", "Cd", "S", "S", "S", "S", "S", "S", "S", "Cd", "Cd", "Cd", "Cd", "Cd", "Cd", "Cd", "S", "S", "S", "S", "S", "S", "S", "Cd", "Cd", "Cd", "Cd", "Cd", "Cd", "Cd", "S", "S", "S", "S", "S", "S", "S", "S", "Hf", "Hf", "Hf", "Hf", "Hf", "Hf", "Hf", "N", "N", "N", "N", "N", "N", "N", "N", "N", "N", "N", "N", "Hf", "Hf", "Hf", "Hf", "Hf", "Hf", "Hf", "Hf", "Hf", "Hf", "Hf", "Hf", "N", "N", "N", "N", "N", "N", "N", "N", "N", "N", "N", "N", "Hf", "Hf", "Hf", "Hf", "Hf", "Hf", "Hf", "Hf", "Hf", "Hf", "Hf", "Hf", "N", "N", "N", "N", "N", "N", "N", "N", "N", "N", "N", "N", "Hf", "Hf", "Hf", "Hf", "Hf", "Hf", "Hf", "Hf", "Hf", "Hf", "Hf", "Hf", "N", "N", "N", "N", "N", "N", "N", "N", "N", "N", "N", "N"], "cartesian_positions_angstrom": [[-3.218, 0.166, -16.927], [-9.419, -1.069, -16.918], [-2.209, 3.191, -16.83], [-7.406, 4.876, -16.82], [-3.246, 8.634, -16.773], [-6.351, -0.577, -16.771], [-4.159, 5.596, -16.754], [-4.195, -2.829, -16.722], [-7.279, -3.571, -16.771], [-8.421, -6.487, -16.734], [-5.253, 2.621, -16.748], [-8.393, 1.867, -16.661], [-8.773, 3.688, -15.755], [-6.578, 1.268, -15.714], [-7.75, -1.778, -15.694], [-9.843, 0.669, -15.684], [-5.492, -4.166, -15.664], [-5.659, 4.475, -15.646], [-8.772, -4.628, -15.587], [-1.535, -0.38, -15.529], [-4.554, -0.981, -15.522], [-2.361, 5.027, -15.506], [-3.604, 1.896, -15.495], [-4.584, 7.334, -15.366], [-1.856, 1.416, -14.387], [-8.986, -2.783, -14.392], [-6.085, 5.998, -14.34], [-5.084, 0.702, -14.316], [-2.689, 6.926, -14.288], [-2.788, -1.554, -14.206], [-8.907, 3.026, -13.596], [-2.705, 9.019, -12.802], [-6.111, -1.549, -12.676], [-7.806, 5.208, -12.632], [-6.734, 1.9, -12.651], [-4.258, 5.085, -12.563], [-3.261, 0.518, -12.565], [-9.462, -1.154, -12.507], [-0.683, 2.653, -12.466], [-4.575, 7.407, -11.478], [-6.756, -3.689, -11.468], [-7.592, 0.031, -11.256], [-6.168, 3.888, -11.226], [-2.304, 4.116, -11.212], [-4.159, -1.368, -11.056], [0.003, -0.002, -9.1], [-4.137, 7.219, -8.932], [-6.32, -3.625, -8.97], [-8.282, 0.04, -8.865], [-4.177, -0.115, -8.853], [-2.116, 3.62, -8.806], [-6.243, 3.644, -8.785], [-1.943, -1.17, -8.057], [-8.352, -4.971, -8.059], [-8.464, 2.5, -8.055], [-6.244, 6.104, -8.043], [-4.191, 2.32, -8.052], [-2.06, 6.058, -8.038], [-6.277, -1.254, -7.994], [-8.341, -4.816, -5.5], [-2.085, 6.019, -5.5], [-6.256, -1.204, -5.5], [-8.341, 2.408, -5.5], [-2.085, -1.204, -5.5], [-4.17, 2.408, -5.5], [-6.256, 6.019, -5.5], [-6.256, -3.612, -4.666], [-8.341, 0.0, -4.666], [-4.17, 0.0, -4.666], [-6.256, 3.612, -4.666], [0.0, 0.0, -4.666], [-2.085, 3.612, -4.666], [-4.17, 7.223, -4.666], [-6.256, -3.612, -2.112], [-8.341, 0.0, -2.112], [-4.17, 0.0, -2.112], [-6.256, 3.612, -2.112], [0.0, 0.0, -2.112], [-2.085, 3.612, -2.112], [-4.17, 7.223, -2.112], [-8.341, -4.816, -1.277], [-2.085, 6.019, -1.277], [-6.256, -1.204, -1.277], [-8.341, 2.408, -1.277], [-2.085, -1.204, -1.277], [-4.17, 2.408, -1.277], [-6.256, 6.019, -1.277], [-8.341, -4.816, 1.277], [-2.085, 6.019, 1.277], [-6.256, -1.204, 1.277], [-8.341, 2.408, 1.277], [-2.085, -1.204, 1.277], [-4.17, 2.408, 1.277], [-6.256, 6.019, 1.277], [-6.256, -3.612, 2.112], [-8.341, 0.0, 2.112], [-4.17, 0.0, 2.112], [-6.256, 3.612, 2.112], [0.0, 0.0, 2.112], [-2.085, 3.612, 2.112], [-4.17, 7.223, 2.112], [-6.256, -3.612, 4.666], [-8.341, 0.0, 4.666], [-4.17, 0.0, 4.666], [-6.256, 3.612, 4.666], [0.0, 0.0, 4.666], [-2.085, 3.612, 4.666], [-4.17, 7.223, 4.666], [-8.341, -4.816, 5.5], [-2.085, 6.019, 5.5], [-6.256, -1.204, 5.5], [-8.341, 2.408, 5.5], [-2.085, -1.204, 5.5], [-4.17, 2.408, 5.5], [-6.256, 6.019, 5.5], [-6.246, -1.109, 8.031], [-4.197, 2.412, 8.028], [-2.071, 6.03, 8.029], [-2.096, -1.282, 8.046], [-8.297, 2.422, 8.083], [-6.312, 5.958, 8.092], [-8.322, -4.869, 8.052], [-2.077, 3.587, 8.73], [-6.283, -3.565, 8.826], [-4.124, 0.028, 8.88], [-10.43, 3.544, 8.868], [-4.195, 7.133, 8.841], [-8.357, 0.016, 8.935], [-6.246, 3.58, 9.116], [-6.823, -2.462, 11.113], [-2.223, 3.822, 11.226], [-3.698, 0.011, 11.436], [-10.622, 3.35, 11.401], [-9.073, 0.358, 11.44], [-4.462, 6.957, 11.449], [-7.828, 5.076, 11.504], [-5.809, 2.618, 11.521], [-2.089, -1.505, 12.334], [-8.473, 2.734, 12.646], [-5.718, 4.821, 12.89], [-3.484, 2.324, 12.827], [-2.392, 5.777, 12.83], [-5.68, -3.662, 12.951], [-7.558, -0.978, 12.952], [-8.98, -2.087, 14.064], [-3.762, 4.317, 13.968], [-5.873, -1.721, 14.15], [-1.796, 1.958, 14.208], [-5.99, 6.664, 14.144], [-7.829, 0.786, 14.208], [-6.907, 3.736, 14.25], [-2.618, -1.149, 14.252], [-9.82, 3.087, 14.262], [-2.699, 7.324, 14.232], [-6.85, -4.603, 14.307], [-4.667, 1.383, 14.321], [-8.284, -5.875, 15.145], [-1.992, 3.831, 15.273], [-2.945, 9.099, 15.373], [-4.123, -2.334, 15.307], [-6.073, 0.169, 15.366], [-4.178, 6.143, 15.35], [-7.325, -2.824, 15.449], [-2.989, 0.67, 15.41], [-5.101, 3.161, 15.431], [-9.285, -0.39, 15.472], [-7.271, 5.507, 15.532], [-8.158, 2.511, 15.54], [-5.467, 4.951, 16.766], [-4.394, -0.501, 16.704], [-5.49, -3.45, 16.74], [-8.665, 4.357, 16.754], [-9.642, 1.357, 16.778], [-6.431, 1.917, 16.782], [-7.529, -1.043, 16.752], [-8.637, -4.125, 16.697], [-1.254, 0.141, 16.679], [-4.425, 7.968, 16.722], [-2.37, 5.552, 16.719], [-3.355, 2.545, 16.741], [-6.86, -4.671, 18.047], [-7.89, 0.719, 18.041], [-8.949, -2.276, 18.057], [-1.63, 1.951, 18.024], [-2.681, -1.072, 18.045], [-10.007, 3.16, 18.038], [-2.67, 7.341, 18.049], [-3.708, 4.332, 18.054], [-4.772, 1.323, 18.088], [-5.789, -1.659, 18.044], [-5.791, 6.754, 18.057], [-6.827, 3.75, 18.074], [-7.218, 5.554, 19.362], [-6.16, 0.14, 19.385], [-7.208, -2.857, 19.364], [-8.246, -5.882, 19.365], [-3.022, 9.144, 19.362], [-8.251, 2.55, 19.374], [-9.284, -0.458, 19.382], [-1.985, 3.746, 19.359], [-3.014, 0.731, 19.345], [-4.092, -2.29, 19.357], [-4.077, 6.129, 19.358], [-5.104, 3.148, 19.376], [-8.601, -4.077, 20.657], [-9.63, 1.341, 20.696], [-2.346, 5.561, 20.661], [-3.371, 2.526, 20.664], [-4.398, -0.484, 20.667], [-1.306, 0.122, 20.687], [-4.434, 7.958, 20.638], [-5.498, 4.951, 20.685], [-6.505, 1.949, 20.677], [-7.545, -1.05, 20.67], [-5.504, -3.493, 20.682], [-8.6, 4.372, 20.687], [-6.908, -4.63, 21.979], [-7.903, 0.742, 21.964], [-8.934, -2.262, 21.964], [-1.641, 1.914, 22.011], [-2.656, -1.062, 22.002], [-10.013, 3.165, 21.976], [-2.674, 7.325, 21.984], [-3.736, 4.316, 21.978], [-4.765, 1.326, 21.991], [-5.824, -1.632, 21.965], [-5.797, 6.732, 21.963], [-6.85, 3.773, 21.981]]}}, {"contact_face": "(111)", "contact_strains_percent": [-1.5, -1.5], "area_angstrom2": 60.2, "formula": "Cd26Hf36N35S32", "electron_barrier_eV": 0.07, "hole_barrier_eV": 2.1, "interface_energy_J_per_m2": 0.27, "rough_electron_barrier_at_the_opposite_face_eV": 0.5, "depth_of_the_deepest_atom_whose_bonding_differs_from_the_bulks_angstrom": 4.4, "k_mesh": [4, 4, 1], "largest_force_eV_per_angstrom": 0.087, "relaxation_settled": true, "thickest_mixed_layer_angstrom": 0.0, "contact_atoms": 71, "contact_atoms_over_3.6_angstrom_from_the_semiconductors": 49, "structure_from_the_learned_potential": {"lattice_angstrom": [[8.341, 0.0, 0.0], [-4.17, 7.223, 0.0], [1.101, 1.951, 40.012]], "species": ["Hf", "Hf", "Hf", "Hf", "Hf", "Hf", "Hf", "N", "N", "N", "N", "N", "N", "N", "Hf", "Hf", "Hf", "Hf", "S", "S", "S", "S", "Cd", "Cd", "S", "S", "S", "S", "Cd", "Cd", "Cd", "Cd", "S", "S", "S", "S", "Cd", "Cd", "Cd", "Cd", "S", "S", "S", "S", "Cd", "Cd", "Cd", "Cd", "S", "S", "S", "S", "Cd", "Cd", "Cd", "Cd", "S", "S", "S", "S", "Cd", "Cd", "Cd", "Cd", "S", "S", "S", "S", "Cd", "Cd", "Cd", "Cd", "S", "S", "S", "S", "Hf", "Hf", "Hf", "Hf", "N", "N", "N", "N", "N", "N", "N", "Hf", "Hf", "Hf", "Hf", "Hf", "Hf", "Hf", "N", "N", "N", "N", "N", "N", "N", "Hf", "Hf", "Hf", "Hf", "Hf", "Hf", "Hf", "N", "N", "N", "N", "N", "N", "N", "Hf", "Hf", "Hf", "Hf", "Hf", "Hf", "Hf", "N", "N", "N", "N", "N", "N", "N"], "cartesian_positions_angstrom": [[-0.157, 0.324, -16.648], [2.722, 1.304, -16.56], [5.707, 2.255, -16.519], [-2.053, 5.374, -16.521], [3.398, 4.476, -16.43], [0.464, 3.4, -16.403], [0.963, 6.474, -16.369], [2.823, 6.274, -15.327], [2.284, 3.048, -15.307], [-0.728, 1.956, -15.235], [-2.684, 7.094, -15.221], [-0.294, 5.075, -15.196], [4.381, 0.962, -15.161], [5.188, 3.937, -15.147], [-1.004, 6.823, -14.02], [-1.407, 3.528, -13.982], [3.806, 2.758, -13.945], [7.857, 0.137, -13.818], [6.087, 1.587, -12.573], [1.915, 1.376, -12.551], [3.694, 5.05, -12.535], [-0.741, 5.149, -12.082], [1.616, 4.525, -11.211], [-1.944, 7.158, -10.494], [6.26, 3.444, -9.042], [-4.003, 7.12, -8.948], [2.036, 3.572, -8.962], [-0.046, 7.125, -8.839], [2.176, 5.977, -8.061], [4.244, 2.354, -8.083], [-0.082, 2.306, -8.071], [-2.069, 5.628, -7.915], [2.085, 6.019, -5.5], [4.17, 2.408, -5.5], [-2.085, 6.019, -5.5], [0.0, 2.408, -5.5], [0.0, 0.0, -4.666], [-2.085, 3.612, -4.666], [4.17, 0.0, -4.666], [2.085, 3.612, -4.666], [0.0, 0.0, -2.112], [-2.085, 3.612, -2.112], [4.17, 0.0, -2.112], [2.085, 3.612, -2.112], [2.085, 6.019, -1.277], [4.17, 2.408, -1.277], [-2.085, 6.019, -1.277], [0.0, 2.408, -1.277], [2.085, 6.019, 1.277], [4.17, 2.408, 1.277], [-2.085, 6.019, 1.277], [0.0, 2.408, 1.277], [0.0, 0.0, 2.112], [-2.085, 3.612, 2.112], [4.17, 0.0, 2.112], [2.085, 3.612, 2.112], [0.0, 0.0, 4.666], [-2.085, 3.612, 4.666], [4.17, 0.0, 4.666], [2.085, 3.612, 4.666], [2.085, 6.019, 5.5], [4.17, 2.408, 5.5], [-2.085, 6.019, 5.5], [0.0, 2.408, 5.5], [-2.078, 6.015, 8.024], [4.256, 2.474, 8.085], [0.022, 2.3, 8.086], [1.992, 6.053, 8.086], [2.089, 3.609, 8.667], [4.086, 0.077, 8.876], [4.155, 7.102, 8.879], [-1.968, 3.648, 8.879], [2.091, 3.602, 11.319], [4.267, 6.671, 11.405], [3.656, 0.18, 11.403], [-1.658, 3.955, 11.405], [-2.081, 6.009, 12.862], [2.872, 1.81, 13.032], [0.149, 3.828, 13.034], [3.253, 5.175, 13.035], [1.634, 0.525, 14.189], [-0.347, 5.542, 14.191], [4.984, 4.746, 14.19], [2.091, 3.604, 14.242], [2.677, 6.621, 14.353], [-0.817, 2.602, 14.351], [4.412, 1.586, 14.353], [6.261, 1.198, 15.271], [3.33, 0.09, 15.556], [-1.573, 4.288, 15.556], [4.512, 6.433, 15.557], [0.939, 2.179, 15.554], [1.429, 5.311, 15.557], [3.897, 3.323, 15.556], [2.725, 1.883, 16.862], [5.664, 2.859, 16.839], [3.266, 5.018, 16.864], [0.946, 7.07, 16.845], [0.279, 3.914, 16.864], [-2.077, 6.013, 16.886], [-0.338, 0.88, 16.842], [5.066, 4.649, 18.188], [-0.304, 5.657, 18.195], [1.509, 0.506, 18.189], [-0.901, 2.568, 18.185], [2.685, 6.708, 18.191], [4.474, 1.537, 18.19], [2.086, 3.609, 18.206], [3.876, 3.27, 19.51], [-1.498, 4.282, 19.521], [4.485, 6.365, 19.517], [6.25, 1.189, 19.532], [1.499, 5.332, 19.521], [3.289, 0.158, 19.527], [0.897, 2.227, 19.505], [-2.074, 5.999, 20.858], [0.891, 7.035, 20.879], [2.687, 1.887, 20.835], [0.295, 3.96, 20.838], [-0.3, 0.859, 20.85], [5.647, 2.91, 20.857], [3.298, 4.995, 20.861], [5.059, 4.654, 22.195], [-0.278, 5.622, 22.215], [1.484, 0.497, 22.14], [-0.918, 2.542, 22.166], [2.702, 6.734, 22.237], [4.474, 1.506, 22.195], [2.094, 3.682, 22.134]]}, "structure_relaxed_in_r2scan": {"lattice_angstrom": [[8.341, 0.0, 0.0], [-4.17, 7.223, 0.0], [1.095, 1.952, 39.986]], "species": ["Hf", "Hf", "Hf", "Hf", "Hf", "Hf", "Hf", "N", "N", "N", "N", "N", "N", "N", "Hf", "Hf", "Hf", "Hf", "S", "S", "S", "S", "Cd", "Cd", "S", "S", "S", "S", "Cd", "Cd", "Cd", "Cd", "S", "S", "S", "S", "Cd", "Cd", "Cd", "Cd", "S", "S", "S", "S", "Cd", "Cd", "Cd", "Cd", "S", "S", "S", "S", "Cd", "Cd", "Cd", "Cd", "S", "S", "S", "S", "Cd", "Cd", "Cd", "Cd", "S", "S", "S", "S", "Cd", "Cd", "Cd", "Cd", "S", "S", "S", "S", "Hf", "Hf", "Hf", "Hf", "N", "N", "N", "N", "N", "N", "N", "Hf", "Hf", "Hf", "Hf", "Hf", "Hf", "Hf", "N", "N", "N", "N", "N", "N", "N", "Hf", "Hf", "Hf", "Hf", "Hf", "Hf", "Hf", "N", "N", "N", "N", "N", "N", "N", "Hf", "Hf", "Hf", "Hf", "Hf", "Hf", "Hf", "N", "N", "N", "N", "N", "N", "N"], "cartesian_positions_angstrom": [[-0.127, 0.324, -16.629], [2.727, 1.296, -16.566], [5.702, 2.202, -16.508], [-2.073, 5.391, -16.512], [3.408, 4.49, -16.417], [0.476, 3.405, -16.394], [0.949, 6.458, -16.369], [2.81, 6.281, -15.348], [2.28, 3.028, -15.335], [-0.758, 1.986, -15.238], [-2.654, 7.102, -15.248], [-0.314, 5.065, -15.218], [4.398, 0.962, -15.185], [5.195, 3.92, -15.189], [-0.981, 6.83, -14.032], [-1.428, 3.54, -13.979], [3.804, 2.719, -13.954], [7.816, 0.15, -13.805], [6.074, 1.571, -12.57], [1.866, 1.38, -12.569], [3.73, 5.05, -12.554], [-0.706, 5.159, -12.068], [1.662, 4.514, -11.235], [-1.946, 7.135, -10.549], [6.252, 3.46, -9.042], [-4.006, 7.122, -8.955], [2.03, 3.591, -8.949], [-0.064, 7.144, -8.838], [2.158, 6.004, -8.074], [4.224, 2.372, -8.098], [-0.085, 2.31, -8.088], [-2.07, 5.656, -7.926], [2.085, 6.019, -5.5], [4.17, 2.408, -5.5], [-2.085, 6.019, -5.5], [0.0, 2.408, -5.5], [0.0, 0.0, -4.666], [-2.085, 3.612, -4.666], [4.17, 0.0, -4.666], [2.085, 3.612, -4.666], [0.0, 0.0, -2.112], [-2.085, 3.612, -2.112], [4.17, 0.0, -2.112], [2.085, 3.612, -2.112], [2.085, 6.019, -1.277], [4.17, 2.408, -1.277], [-2.085, 6.019, -1.277], [0.0, 2.408, -1.277], [2.085, 6.019, 1.277], [4.17, 2.408, 1.277], [-2.085, 6.019, 1.277], [0.0, 2.408, 1.277], [0.0, 0.0, 2.112], [-2.085, 3.612, 2.112], [4.17, 0.0, 2.112], [2.085, 3.612, 2.112], [0.0, 0.0, 4.666], [-2.085, 3.612, 4.666], [4.17, 0.0, 4.666], [2.085, 3.612, 4.666], [2.085, 6.019, 5.5], [4.17, 2.408, 5.5], [-2.085, 6.019, 5.5], [0.0, 2.408, 5.5], [-2.078, 6.016, 8.019], [4.26, 2.469, 8.072], [0.019, 2.303, 8.072], [1.996, 6.052, 8.072], [2.093, 3.604, 8.7], [4.085, 0.076, 8.918], [4.158, 7.096, 8.919], [-1.96, 3.654, 8.928], [2.082, 3.596, 11.303], [4.249, 6.756, 11.443], [3.732, 0.152, 11.441], [-1.736, 3.899, 11.453], [-2.086, 6.018, 12.886], [2.874, 1.806, 13.03], [0.143, 3.844, 13.03], [3.256, 5.173, 13.029], [1.637, 0.533, 14.211], [-0.348, 5.545, 14.195], [4.979, 4.755, 14.214], [2.09, 3.6, 14.234], [2.701, 6.613, 14.385], [-0.815, 2.62, 14.381], [4.399, 1.587, 14.386], [6.258, 1.208, 15.288], [3.339, 0.061, 15.547], [-1.591, 4.296, 15.544], [4.525, 6.465, 15.533], [0.958, 2.189, 15.522], [1.415, 5.304, 15.521], [3.888, 3.338, 15.527], [2.71, 1.896, 16.871], [5.657, 2.855, 16.832], [3.267, 4.992, 16.876], [0.946, 7.083, 16.852], [0.293, 3.919, 16.856], [-2.082, 6.024, 16.874], [-0.333, 0.87, 16.85], [5.104, 4.654, 18.17], [-0.295, 5.642, 18.192], [1.512, 0.508, 18.187], [-0.895, 2.588, 18.162], [2.669, 6.678, 18.157], [4.458, 1.554, 18.178], [2.069, 3.616, 18.236], [3.888, 3.262, 19.469], [-1.509, 4.28, 19.539], [4.453, 6.375, 19.52], [6.268, 1.19, 19.495], [1.509, 5.356, 19.511], [3.283, 0.155, 19.493], [0.899, 2.197, 19.5], [-2.08, 6.013, 20.813], [0.896, 7.036, 20.827], [2.681, 1.864, 20.828], [0.318, 3.974, 20.777], [-0.299, 0.874, 20.848], [5.635, 2.912, 20.818], [3.295, 4.945, 20.826], [5.078, 4.656, 22.162], [-0.291, 5.624, 22.189], [1.47, 0.481, 22.103], [-0.915, 2.558, 22.116], [2.692, 6.724, 22.18], [4.468, 1.498, 22.158], [2.076, 3.687, 22.113]]}}], "notes_on_the_results": {"notes": ["in cells 1 and 2 the two interfaces together are rich in the semiconductor's anions, as the search could choose among a face's endings and add atoms; a real contact with fewer to draw on could have another barrier", "the chemical potentials given are in the middle of the range that the two crystals allow; the search could add or remove atoms at those, as if from a reservoir, and the interface energy includes what that gained; had the two crystals been their only source, with pure elements left over, the same cells would give about 1.1 J/m², or less if those elements reacted in turn", "at electron barriers under 0.18 eV the Fermi level is inside r²SCAN's own conduction band, whose electrons may hold the barrier up", "the calculated gap is 0.2 to 0.4 eV narrower than the measured one"]}, "run_times": ["structure search with the learned potential PET-MAD, 2 runs (129 to 228 atoms): 534 to 811 s each on 16 vCPUs (AMD EPYC).", "r²SCAN relaxation in our DFT code, 2 runs (129 to 228 atoms): 237 to 725 s each on 16 vCPUs (AMD EPYC).", "r²SCAN single point in our DFT code (228 atoms): 972 s on 60 vCPUs (AMD EPYC).", "r²SCAN single point in our DFT code (129 atoms): 236 s on 16 vCPUs (AMD EPYC)."]}